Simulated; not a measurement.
{"property": "how strain changes a point defect's energies", "host": "C54 TiSi2", "formula": "TiSi2", "defect": "Ti on a site of Si", "symbol": "Ti_Si", "method": "Plane-wave PAW DFT, in a supercell of 96 sites with 4×4×4 k-points, Methfessel–Paxton smearing of 0.2 eV and the defect's own symmetry, at 0 K and without vibrations, dispersion or spin–orbit coupling. It started on that site and was rattled and relaxed, and no other site was searched. PBEsol relaxed the atoms to 0.005 eV/Å without strain, and to 0.01 at each strain of the series. r²SCAN and RPBE each moved the atoms again, without strain. Each method has its own lattice and elastic constants, and its cutoff's middle is 390 eV in PBEsol, 450 eV in r²SCAN and 390 eV in RPBE. Each relaxed cell was searched for lower electronic states of that symmetry. A strained one starts from the unstrained structure and magnetic order, so another form may come lower under strain. Dipoles come from the stress less the perfect supercell's, averaged over the defect's own symmetry.", "known_error": "On about 4×4×4 k-points the main method (PBEsol, or RPBE in Fe, Co and Ni) missed 63 measured volumes of solutes and vacancies in elemental metals by just over 25% of their mean size on average, with every clear sign right, which narrowly fails a mark that was set beforehand. It was worst in iron and for both vacancies that were checked, whose contractions came out about twice the measured ones. No compound was checked. The series' departures from straight lines depend on the k-mesh, and are unsure.", "definitions": "Strain and stress are positive in tension. The conventional cell's a lies along x and its b in the plane of x and y, and tensors are listed as xx, yy, zz, yz, xz and xy. The elastic dipole is minus the formation energy's slope in the strain, with the atoms' chemical potentials fixed. The relaxation volume is that energy's slope in the pressure, where 1 Å³ is 6.24 meV/GPa. It's the crystal's change of volume at a fixed number of sites. An atom's listed neighbours are only its nearest, and may leave out bonds that are over about a tenth longer. Under biaxial strain the crystal is a film on the named plane with a free face, and under uniaxial stress a bar along the named direction with free sides, both by linear elasticity.", "notes": ["In this host the slopes under biaxial strain or uniaxial stress may depend on the k-mesh. In three of eight repeats on a finer k-mesh in non-cubic metals, a single defect's slope under biaxial strain or uniaxial stress moved by 12 to 17%, while its volume held."], "host_crystal": {"space_group": "Fddd", "a_b_c_Å": {"PBEsol": [4.761, 8.179, 8.499], "r²SCAN": [4.779, 8.228, 8.52], "RPBE": [4.836, 8.321, 8.611]}, "volume_per_atom_Å3": {"PBEsol": 13.79, "r²SCAN": 13.96, "RPBE": 14.44}, "bulk_modulus_GPa": {"PBEsol": 151, "r²SCAN": 147, "RPBE": 133}, "elastic_constants_in_PBEsol_GPa": {"C11": 336, "C12": 31, "C13": 87, "C22": 338, "C23": 27, "C33": 428, "C44": 76, "C55": 111, "C66": 124}}, "structure_in_PBEsol": {"point_group_within_0.04_Å": "2", "in_words": "One Ti has 5 Si at 2.59 to 2.74 Å and 5 Ti at 2.60 to 2.81 Å, and lies on a site of Si, which in the perfect crystal has 10 neighbours at a mean 2.65 Å.", "nearest_atoms_Å": ["Ti 0.00 0.00 0.00", "Si -1.18 0.76 -2.18", "Si 1.18 0.76 2.18", "Ti -1.22 -0.61 2.21", "Ti 1.22 -0.61 -2.21", "Si -2.36 -1.30 0.04", "Si 2.36 -1.30 -0.04", "Si 0.00 2.74 0.00", "Ti 0.00 -2.74 0.00", "Ti -2.41 1.45 -0.01", "Ti 2.41 1.45 0.01"]}, "Bader_charges_and_volumes_in_PBEsol": "Ti +0.86 e and 11.3 Å³; the perfect host's Si -0.54 e and 15.6 Å³; the perfect host's Ti +1.08 e and 10.2 Å³", "elastic_dipole_eV": {"PBEsol": [4.3, 0.7, 11.3, 0.0, -1.6, 0.0], "r²SCAN": [4.9, 1.1, 12.3, 0.0, -1.9, 0.0], "RPBE": [4.5, 1.2, 11.2, 0.0, -1.8, 0.0]}, "relaxation_volume_Å3": {"PBEsol": 5.0, "r²SCAN": 5.7, "RPBE": 5.9}, "agreement_of_the_methods": "Each of the defect's volumes and slopes has 3 methods. Of the 3 that aren't close to zero, they agree on every sign, and their range is a median 19% of the largest size. With PBEsol on 6×6×6 k-points, the relaxation volume of the defect is 4.9 Å³ against 5.0, which differs by 0% of the host's volume per atom. Its dipole's components change by up to 0.2 eV and its principal values by 0.2, of at most 11.7.", "series_in_PBEsol": {"hydrostatic_pressure": {"volume_change_%": [-1.5, 0.0, 1.5], "pressure_GPa": [2.35, 0.0, -2.19], "defect": {"change_in_formation_energy_meV": [71, 0, -70], "mean_distance_from_Ti_to_its_5_nearest_Si_Å": [2.651, 2.662, 2.673]}}, "biaxial_strain_on_(0 0 1)": {"strain_%": [-2.0, -1.0, 0.0, 1.0, 2.0], "stress_GPa": [-7.89, -3.73, 0.0, 3.33, 6.28], "volume_change_per_unit_strain": 1.73, "defect": {"change_in_formation_energy_meV": [22, 15, 0, -25, -57], "mean_distance_from_Ti_to_its_5_nearest_Si_Å": [2.63, 2.646, 2.662, 2.679, 2.696]}}, "uniaxial_stress_along_[1 0 0]": {"strain_%": [-1.0, 0.0, 1.0], "stress_GPa": [-3.27, 0.0, 3.06], "volume_change_per_unit_strain": 0.73, "defect": {"change_in_formation_energy_meV": [17, 0, -23], "mean_distance_from_Ti_to_its_5_nearest_Si_Å": [2.655, 2.662, 2.67]}}}, "run_times": ["PBEsol relaxation, in the DFT code (96 atoms): 13 s on 32 vCPUs (AMD EPYC).", "PBEsol relaxation and search for lower states of the perfect supercell, in the DFT code, 2 runs (96 atoms): 91 to 112 s each on 32 vCPUs (AMD EPYC).", "PBEsol relaxation and search for lower states, in the DFT code, 2 runs (96 atoms): 163 to 288 s each on 32 vCPUs (AMD EPYC).", "PBEsol relaxations and searches for lower states under strain of the perfect supercell, in the DFT code, 3 runs (96 atoms): 197 to 378 s each on 32 vCPUs (AMD EPYC).", "PBEsol relaxations and searches for lower states under strain, in the DFT code, 3 runs (96 atoms): 309 to 609 s each on 32 vCPUs (AMD EPYC).", "r²SCAN relaxation and search for lower states of the perfect supercell, in the DFT code (96 atoms): 160 s on 32 vCPUs (AMD EPYC).", "r²SCAN relaxation and search for lower states, in the DFT code (96 atoms): 269 s on 32 vCPUs (AMD EPYC).", "RPBE relaxation and search for lower states of the perfect supercell, in the DFT code (96 atoms): 89 s on 32 vCPUs (AMD EPYC).", "RPBE relaxation and search for lower states, in the DFT code (96 atoms): 164 s on 32 vCPUs (AMD EPYC)."]}